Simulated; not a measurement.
{"formula": "LiNb3O8", "space_group": "P2_1/c", "property": "the electronic and static permittivities, Born charges and optical vibrations at Γ", "method": {"name": "the dielectric response, starting from the crystal as relaxed in B3LYP", "program": "our DFT code", "run_in": "B3LYP", "by_quantity": ["birefringence: B3LYP, of the electrons alone, at long wavelengths; in size", "refractive index: B3LYP, of the electrons alone, at long wavelengths"], "in_general": "Perturbation theory gives the electronic permittivity and, except in most magnets, the Born charges. Where it can't take the ground state's functional, another stands in. Harmonic vibrations give the ions' part. Against measurements, r²SCAN's electronic permittivity was typically 5% off (HSE06's 2%), at worst 31% high or 66% low, and the top frequency 3%. Across 120 crystals, r²SCAN's static permittivity was typically 4% off below 20, and 21% above. Our DFT code gives the electrons' response and force constants. A repeat uses VASP. Our own scripts take slopes where runs give only forces or Berry phases, impose symmetry and sum rules, find the modes, and apply Gonze and Lee's formulas.", "caveats": ["Our DFT code calculated the response to a field and the vibrations at Γ by perturbation theory in B3LYP, for the relaxed crystal. The force constants come from a coarser k-mesh than usual, and are corrected by the change that r²SCAN shows between the two. The field's k-mesh was a little too coarse. So the response is corrected by two thirds of the change that r²SCAN shows from that mesh to a converged one, since HSE06's electronic permittivity changed by about that share in our tests.", "Those differ slightly, which adds to the error of any difference between the runs, and can by itself fail a check."]}, "values": {"electronic_permittivity": 4.74, "static_permittivity": 36.9, "refractive_index": 2.176, "birefringence": 0.107, "lowest_optical_vibration_at_Γ_in_cm⁻¹": 61, "highest_vibration_at_Γ_without_the_longitudinal_shift_in_cm⁻¹": 914, "highest_vibration_at_Γ_with_the_longitudinal_shift_in_cm⁻¹": 918}, "structure": {"cell": {"a": 7.58, "b": 5.06, "c": 15.467, "beta": 106.76}, "sites": [["Li", "4e", 0.2211, 0.2414, 0.0726], ["Nb", "4e", 0.0175, 0.737, 0.1652], ["Nb", "4e", 0.2529, 0.7406, 0.4252], ["Nb", "4e", 0.4947, 0.2296, 0.3322], ["O", "4e", -0.004, 0.0549, 0.0987], ["O", "4e", 0.0816, 0.5885, 0.7824], ["O", "4e", 0.1457, 0.059, 0.4489], ["O", "4e", 0.2334, 0.601, 0.1543], ["O", "4e", 0.2849, 0.0849, 0.8465], ["O", "4e", 0.3497, 0.6064, 0.5383], ["O", "4e", 0.4196, 0.064, 0.2211], ["O", "4e", 0.4577, 0.5779, 0.899]], "relaxed_in": "B3LYP", "starting_structure": "a measured one from the Crystallography Open Database"}, "notes_on_the_results": {"notes": ["Our DFT code calculated the response to a field and the vibrations at Γ by perturbation theory in B3LYP, for the relaxed crystal. The force constants come from a coarser k-mesh than usual, and are corrected by the change that r²SCAN shows between the two. The field's k-mesh was a little too coarse. So the response is corrected by two thirds of the change that r²SCAN shows from that mesh to a converged one, since HSE06's electronic permittivity changed by about that share in our tests. Uncorrected, its mean is 4.70.", "Electronic permittivity ε∞, with the ions held: 4.94 along b, and from 4.48 to 4.79 in the plane of a and c, with a mean of 4.74. Well below the gap and above the vibrations, the mean gives a refractive index of 2.176, and the birefringence is 0.107.", "Born charges in e, as means over directions, with their range over an element's sites: Li +1.34, Nb +6.19 to +7.31, O −2.79 to −2.47.", "Static permittivity, with the ions free and the cell held: 40.3 along b, and from 24.1 to 46.3 in the plane of a and c, with a mean of 36.9. Of the 32.2 that the ions add to the mean, 4.81 comes from the vibration at 78 cm⁻¹ (kinetic energy 88% Nb and 11% O). The polar vibrations' mean frequency, weighted by what each adds and taken over inverse squares, is 151 cm⁻¹.", "Optical vibrations at Γ, without the longitudinal shift, run from 61 to 914 cm⁻¹, and number 141. The lowest one's kinetic energy is 74% Nb and 26% O, and the highest one's 94% O. With the field that a long polar wave brings, the highest frequency in any direction is 918 cm⁻¹."]}, "run_times": {"this_calculation": ["Our DFT code, B3LYP DFPT Γ-point phonons with their ground state (48 atoms, 8 k-points): 2.5 h on 32 vCPUs (Intel Xeon).", "Our DFT code, r²SCAN DFPT Γ-point phonons with their ground state, 2 runs (48 atoms): 1.9 min (8 k-points) and 6.3 min (18 k-points) on 16 vCPUs (Intel Xeon).", "Our DFT code, B3LYP single point (48 atoms, 6 k-points): 42 s on 16 vCPUs (Intel Xeon).", "Our DFT code, B3LYP DFPT permittivity and Born charges with their ground state (48 atoms, 6 k-points): 9.7 min on 16 vCPUs (AMD EPYC).", "Our DFT code, r²SCAN DFPT permittivity and Born charges with their ground state (48 atoms, 6 k-points): 84 s on 16 vCPUs (AMD EPYC).", "Our DFT code, r²SCAN DFPT permittivity and Born charges with their ground state (48 atoms, 18 k-points, 18-point k-mesh for the density and further k-points of its own for the field's response): 41 s on 16 vCPUs (AMD EPYC).", "Together these used 84 vCPU-hours."]}}